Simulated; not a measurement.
{"formula": "Cu2MgSnS4", "space_group": "I-42m", "property": "large polarons", "method": {"name": "r²SCAN, by Fröhlich's model and Feynman's solution of it, from the band masses, the Born charges and the vibrations at Γ", "program": "dft", "known_error": "In our tests on six simple semiconductors and halides, the electrons' coupling lay within 20% of the value that follows from measurements in five (listed by Devreese, arXiv:cond-mat/0004497) and was half of it in CuCl (whose measured phonon we took from memory), and holes, edges of d or f bands and compounds of Pb, Bi or Po weren't tested."}, "notes": ["Spin–orbit coupling is left out. Where an edge is made of the levels of Sn, other than s levels, it can change that carrier's mass severalfold, and the other values change with the mass.", "Masses are in electron masses, at the polar phonons' energy from each band edge, and α is the Fröhlich coupling. The model leaves out short-range forces, which can trap a carrier whatever its α.", "The remaining notes are on the crystal's structure and ground state.", "r²SCAN puts Cu's and Ag's filled d levels too high, so such a compound's gap is typically 0.6 to 1.1 eV too narrow, and can close."], "caution": "Some of these results are doubtful; see the notes after them.", "structure": {"cell": {"a": 5.523, "c": 10.813}, "sites": [["Cu", "4d", 0, 0.5, 0.25], ["Mg", "2a", 0, 0, 0], ["Sn", "2b", 0, 0, 0.5], ["S", "8i", 0.2484, 0.2484, 0.3641]], "relaxed_in": "r²SCAN", "starting_structure": "a calculated one, made by putting other elements into a structure from the Materials Project or the Crystallography Open Database and relaxing it with the learned potential PET-OMat"}, "values": {"electron_frohlich_coupling": 0.235, "electron_polaron_binding_meV": 9.1, "electron_polaron_mass_m_e": 0.19, "hole_frohlich_coupling": 0.521, "hole_polaron_binding_meV": 20, "hole_polaron_mass_m_e": 0.98, "mean_longitudinal_polar_phonon_meV": 39}, "ground_state": {"method": "r²SCAN", "program": "dft", "energy_above_hull_meV_per_atom": 19, "magnetic_order": "none"}, "notes_on_the_results": {"notes": ["ε∞ is 7.72 and ε₀ is 10.0, and 1/ε∞ − 1/ε₀, as a mean over directions, is 0.0297. The longitudinal polar modes that screen most lie between 30 and 46 meV.", "Electrons, at Γ: the conductivity mass is 0.18, and α uses ⟨√m⟩² = 0.17. Summed over the polar modes, α is 0.24, and with a mean phonon of 39 meV the length √(ħ/2mω) is 24.0 Å. The polaron is bound by 9.1 meV, and its mass is 0.19.", "Holes, at Γ: the conductivity mass is 0.89, and α uses ⟨√m⟩² = 0.87, over 2 bands. Summed over the polar modes, α is 0.52, and with a mean phonon of 39 meV the length √(ħ/2mω) is 10.7 Å. The polaron is bound by 20.2 meV, and its mass is 0.98. By direction and band, the masses run from about 0.17 to 3.8 or more, so one mass stands for them only roughly.", "Each band within 0.12 eV of an edge is calculated out to 0.4 Å⁻¹ from it, and interpolated smoothly between the calculated directions. The conductivity mass is from the carriers' mean squared speed in those bands, by Boltzmann's weights. Their kT is set to two fifths of the phonons' energy, so that a parabolic band's current would be carried at that energy.", "For the coupling and the range of masses, a band is taken as a parabola in each direction, which understates α and the polaron's mass where it flattens further out. Where it doesn't reach the phonons' energy, the parabola is fitted where it comes nearest to that, and is rough. In the coupling, a split-off band counts by its Boltzmann factor at 300 K, or is left out if it's over 0.04 eV away and flat in some direction. A polaron's mass is the conductivity mass times the factor that Feynman's whole solution gives for the ellipsoid that best fits its band.", "With so narrow a calculated gap, ε∞ and a light band's mass can be far off, and the polarons' values with them."]}, "run_times": {"this_property": ["r²SCAN DFPT Γ-point phonons, permittivity and Born charges with their ground state (8 atoms, 245 k-points, 980-point k-mesh for the density and further k-points of its own for the field's response): 80 s on 16 vCPUs (AMD EPYC).", "r²SCAN single point with band energies (8 atoms, 147 k-points, bands at 49 k-points): 13 s on 4 vCPUs (AMD EPYC).", "Together these used 22 vCPU-minutes."]}}